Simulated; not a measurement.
{"formula": "Ag2In2SeS3", "space_group": "C2", "property": "point defect", "of": {"defect": "Ag on In's site"}, "method": {"name": "HSE06 supercell at one k-point, with the atoms held where r²SCAN+rVV10 left them after a search in PBEsol, and corrected for its size", "program": "VASP 6.6.1, with our DFT code for the band gap and the permittivities, and pydefect 0.10.1 for the correction", "known_error": "This sort of defect wasn't checked systematically, but donors' levels deeper than 0.1 eV were 0.3 eV from measured ones on average, and anion vacancies' 0.5 eV."}, "notes": ["Charges from +4 to −4 were calculated, in a supercell of 48 atoms whose images lie 10.9 Å apart. There, at one mean-value k-point, away from Γ, VASP relaxed 26 defect structures with PBEsol, and then, with r²SCAN+rVV10, the best at each charge that the defect held. A relaxation stops, often at its first step in the second functional, once it is predicted to gain under 4 meV more in the first or 8 meV in the second, and that gain is counted. One that runs out of steps may have up to 50 meV left. The size correction (after Kumagai and Oba) uses a static permittivity of 9.8 to 10.5 by axis.", "VASP then ran HSE06 on four of the defect's structures and on the perfect cell, with the atoms held. Those are the states that were stable in r²SCAN or might become so, with any other spin that lay lowest in PBEsol but that neither of the two could hold, and the hybrid hasn't tested any other charge. The valence-band top is the perfect cell's highest level, moved by r²SCAN's step from its k-point to the true top, and the gap of 1.3 eV is HSE06's by our DFT code.", "Where Ag has a partly filled d or f shell, its levels are less sure, since its structures and spins come from semilocal functionals, and a hybrid too can misplace such a shell.", "Each charge's spin was chosen at a k-point that splits degenerate levels, and in PBEsol unless another came close there, so a higher one may be the true one. Only the nearest neighbours are listed, so longer bonds may be left out.", "The remaining notes are on the crystal's structure and ground state.", "r²SCAN+rVV10 puts Cu's and Ag's filled d levels too high, so such a compound's gap is typically 0.6 to 1.1 eV too narrow, and can close."], "caution": "Some of these results are doubtful; see the notes after them.", "structure": {"cell": {"a": 12.827, "b": 5.879, "c": 5.974, "beta": 117.4}, "sites": [["Ag", "4c", 0.1346, 0, 0.8647], ["In", "4c", 0.1251, 0.4866, 0.377], ["Se", "2a", 0, 0.7459, 0], ["S", "2b", 0, 0.2502, 0.5], ["S", "4c", 0.2479, 0.2338, 0.2631]], "relaxed_in": "r²SCAN+rVV10", "starting_structure": "a calculated one from the Open Quantum Materials Database"}, "values": {"host_band_gap_eV": 1.34, "stable_charges": [0, -1, -2], "transition_levels": [{"charges": "0/-1", "above_valence_band_eV": null, "below_conduction_band_eV": null}, {"charges": "-1/-2", "above_valence_band_eV": 0.9, "below_conduction_band_eV": 0.44}]}, "ground_state": {"method": "r²SCAN+rVV10", "program": "our DFT code", "energy_above_hull_meV_per_atom": 7, "magnetic_order": "none"}, "notes_on_the_results": {"notes": ["A carrier is widely spread in the hybrid. In so small a cell its exchange with itself and the size correction then make its level too deep, so that isn't settled. In our tests such acceptors came out 0.15 to 0.35 eV deeper than measured.", "As the Fermi level rises through the gap, the defect's charge goes from 0 to −1, then −2. (0/−1) isn't settled, and came out 0.38 eV above the valence-band top and 0.97 eV below the conduction-band bottom. (−1/−2) lies 0.90 eV above the valence-band top and 0.44 eV below the conduction-band bottom. No positive state was found to be stable in the gap (though the crossing (+1/0) lies only 0.07 eV inside the valence band).", "Counting from the valence-band top, the study from r²SCAN+rVV10's energies, in the same gap, has (0/−1) at 0.24 eV; (−1/−2) at 1.13 eV. Not all of that study's levels are settled.", "At a charge of −2, it has 3 S at 2.50 Å and 1 Se at 2.63 Å, where In had 3 S at 2.48 Å and 1 Se at 2.58 Å. At a charge of −1, with one unpaired electron and 49% of the atoms' spin on one Se, one Ag and one S, it has 3 S at 2.47 to 2.50 Å and 1 Se at 2.61 Å, where In had 3 S at 2.48 Å and 1 Se at 2.58 Å. At a charge of 0, with two unpaired electrons and 48% of the atoms' spin on one Se, one Ag and two S, it has 3 S at 2.47 Å and 1 Se at 2.60 Å, where In had 3 S at 2.48 Å and 1 Se at 2.58 Å.", "At a charge of 0 a carrier has a wide orbital, which in so small a cell gains up to 0.11 eV too much by exchange with itself, so it may be bound that much less."]}, "run_times": {"this_property": ["Our DFT code, r²SCAN single point, 2 runs (8 atoms): 11 s (48 k-points) and 28 s (200 k-points) on 4 vCPUs (AMD EPYC).", "Our DFT code, r²SCAN single point with band energies (8 atoms, 128 k-points, bands at 194 k-points): 14 s on 16 vCPUs (AMD EPYC).", "Our DFT code, r²SCAN single point with band energies, 2 runs (8 atoms): 16 s (128 k-points, bands at 5 k-points) and 19 s (5×5×5 k-mesh, bands at 4 k-points) on 4 vCPUs (AMD EPYC).", "Our DFT code, HSE06 single point with band energies (8 atoms, 75 k-points, bands at 1 k-point): 1.7 min on 16 vCPUs (AMD EPYC).", "Our DFT code, r²SCAN DFPT Γ-point phonons, permittivity and Born charges with their ground state (8 atoms, 200 k-points, further k-points of its own for the field's response): 1.9 min on 16 vCPUs (AMD EPYC).", "pydefect, finite-size charge corrections, 35 runs: 2 to 4 s each on 4 vCPUs (AMD EPYC), summing to 93 s.", "Its runs, timed or not, include those on the perfect crystal, and the semilocal search for the defect's structures."]}}